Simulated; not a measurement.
{"formula": "CuScO2", "space_group": "P6_3/mmc", "property": "point defect", "of": {"defect": "Zr on Sc's site"}, "method": {"name": "HSE06 supercell at one k-point, with the atoms held where r²SCAN left them after a search in PBEsol, and corrected for its size", "program": "VASP 6.6.1, with our DFT code for the band gap and the permittivities, and pydefect 0.10.1 for the correction", "known_error": "Twenty donors' levels were 0.13 eV from measured ones on average, but the eight deeper than 0.1 eV were 0.3 off and the worst 1.2."}, "notes": ["Charges from +1 to −1 were calculated, in a supercell of 72 atoms whose images lie 9.6 Å apart. There, at one mean-value k-point, away from Γ, VASP relaxed nine defect structures with PBEsol, and then, with r²SCAN, the best at each charge that the defect held. A relaxation stops, often at its first step in the second functional, once it is predicted to gain under 4 meV more in the first or 8 meV in the second, and that gain is counted. One that runs out of steps may have up to 50 meV left. The size correction (after Kumagai and Oba) uses a static permittivity of 8.0 to 14.7 by axis.", "Where Zr has a partly filled d or f shell, its levels are less sure, since its structures and spins are r²SCAN's, and a hybrid too can misplace such a shell.", "Only the nearest neighbours are listed, so longer bonds may be left out.", "The remaining notes are on the crystal's structure and ground state.", "r²SCAN binds monovalent Cu in oxides too weakly against divalent Cu and the metal, by about 0.1 eV for each Cu atom in our test against measurement. So it makes Cu₂O unstable against CuO and Cu, though the real one is stable.", "r²SCAN puts Cu's and Ag's filled d levels too high, so such a compound's gap is typically 0.8 to 1.5 eV too narrow, and can close."], "caution": "Some of these results are doubtful; see the notes after them.", "values": {"host_band_gap_eV": 3.67, "stable_charges": [1, -1], "transition_levels": [{"charges": "+1/-1", "above_valence_band_eV": 2.72, "below_conduction_band_eV": 0.94}]}, "structure": {"cell": {"a": 3.216, "c": 11.351}, "sites": [["Cu", "2c", "1/3", "2/3", 0.25], ["Sc", "2a", 0, 0, 0], ["O", "4f", "1/3", "2/3", 0.0895]], "relaxed_in": "r²SCAN", "starting_structure": "a measured one from the Crystallography Open Database"}, "ground_state": {"method": "r²SCAN", "program": "our DFT code", "energy_above_hull_meV_per_atom": 12, "magnetic_order": "none"}, "notes_on_the_results": {"notes": ["VASP then ran HSE06 on three of the defect's structures and on the perfect cell, with the atoms held. Those are the states that were stable in r²SCAN or might become so, and the hybrid hasn't tested any other charge. The valence-band top is the perfect cell's highest level, moved by r²SCAN's step from its k-point to the true top, and the gap of 3.7 eV is HSE06's by our DFT code.", "As the Fermi level rises through the gap, the defect's charge goes from +1 to −1. (+1/−1) lies 2.72 eV above the valence-band top and 0.94 eV below the conduction-band bottom. It takes more than one electron at once (negative U), and there the charge 0 lies 0.22 eV higher.", "Counting from the valence-band top, the study from r²SCAN's energies, in the same gap, has (+1/−1) at 2.48 eV.", "At a charge of +1, it has 6 O at 2.10 Å, where Sc had 6 O at 2.12 Å. At a charge of −1, it has 6 O at 2.10 to 2.24 Å, where Sc had 6 O at 2.12 Å, and lies 0.4 Å off the site.", "HSE06 often makes so wide a gap too narrow, by a few tenths of an eV or, in the widest, by over 2 eV, so levels may lie further from one edge or both than is given, and one just inside the true gap may be missed."]}, "run_times": {"this_property": ["Our DFT code, r²SCAN single point (8 atoms, 98 k-points): 5 s on 4 vCPUs (AMD EPYC).", "Our DFT code, HSE06 single point with band energies (8 atoms, 98 k-points, bands at 4 k-points): 30 s on 16 vCPUs (AMD EPYC).", "Our DFT code, r²SCAN single point with band energies (8 atoms, 243 k-points, bands at 4 k-points): 5 s on 4 vCPUs (AMD EPYC).", "Our DFT code, r²SCAN DFPT Γ-point phonons, permittivity and Born charges with their ground state (8 atoms, 243 k-points, further k-points of its own for the field's response): 18 s on 16 vCPUs (AMD EPYC).", "pydefect, finite-size charge corrections, 10 runs: 2 to 3 s each on 4 vCPUs, summing to 21 s.", "Its runs, timed or not, include those on the perfect crystal, and the semilocal search for the defect's structures."]}}